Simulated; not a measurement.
{"formula": "Ti8PdAg3", "space_group": "P4/mmm", "property": "electric field gradients and quadrupole couplings", "method": {"name": "r²SCAN", "program": "our DFT code", "known_error": "In our tests on 74 crystals, 83 quadrupole couplings of various elements lay typically 10% from the measured ones, and within 25% four times in five, though small ones can be far off."}, "notes": ["The gradients are for atoms at rest. Vzz is the tensor's principal value of largest size. A coupling is the size of eQVzz/h, for the isotope's tabulated quadrupole moment Q (Stone, IAEA, INDC(NDS)-0833, 2021). A site's number counts its element's sites in the structure's order.", "The gradient at Pd is what is left of large parts that cancel. In our repeats of gradients over 0.3 × 10²¹ V/m² that passed our other checks, our DFT code's and VASP's sizes differed by over a quarter at 3 of 36 sites of Pd and 12 of 55 of Pt."], "caution": "Some of these results are doubtful; see the notes after them.", "values": {"sites": {"Ti1": {"Vzz_1e21_V_per_m2": 1.16, "asymmetry": 0.0, "Vzz_axis": "along c", "isotope": "49Ti", "quadrupole_coupling_size_MHz": 6.9, "highest_NQR_line_MHz": 1.48}, "Ti2": {"Vzz_1e21_V_per_m2": 0.66, "asymmetry": 0.0, "Vzz_axis": "along c", "isotope": "49Ti", "quadrupole_coupling_size_MHz": 3.92, "highest_NQR_line_MHz": 0.84}, "Ti3": {"Vzz_1e21_V_per_m2": -0.86, "asymmetry": 0.0, "Vzz_axis": "along c", "isotope": "49Ti", "quadrupole_coupling_size_MHz": 5.12, "highest_NQR_line_MHz": 1.1}, "Ti4": {"Vzz_1e21_V_per_m2": 0.65, "asymmetry": 0.0, "Vzz_axis": "along c", "isotope": "49Ti", "quadrupole_coupling_size_MHz": 3.87, "highest_NQR_line_MHz": 0.829}, "Pd": {"Vzz_1e21_V_per_m2": -3.94, "asymmetry": 0.0, "isotope": "105Pd", "quadrupole_coupling_size_MHz": 62.9, "highest_NQR_line_MHz": 18.9}, "Ag1": {"Vzz_1e21_V_per_m2": -4.71, "asymmetry": 0.0}, "Ag2": {"Vzz_1e21_V_per_m2": -4.89, "asymmetry": 0.0}}}, "structure": {"cell": {"a": 2.935, "c": 23.42}, "sites": [["Ti", "2g", 0, 0, 0.1589], ["Ti", "2g", 0, 0, 0.3332], ["Ti", "2h", 0.5, 0.5, 0.0787], ["Ti", "2h", 0.5, 0.5, 0.4127], ["Pd", "1a", 0, 0, 0], ["Ag", "1b", 0, 0, 0.5], ["Ag", "2h", 0.5, 0.5, 0.2458]], "relaxed_in": "r²SCAN", "starting_structure": "a guess, made by putting other elements into another crystal's structure, and relaxing or resizing it with learned potentials"}, "ground_state": {"method": "r²SCAN", "program": "our DFT code", "energy_above_hull_meV_per_atom": 3, "magnetic_order": "none"}, "notes_on_the_results": {"notes": ["At Pd, Ag1 and Ag2, a coarser mesh of k-points may change the gradient by up to a quarter, or by 0.04 × 10²¹ V/m² where it is small."]}, "run_times": {"this_property": ["Our DFT code, r²SCAN single point with electric field gradients (12 atoms, 900 k-points): 15 s on 16 vCPUs (AMD EPYC).", "Our DFT code, r²SCAN single point with electric field gradients (12 atoms, 576 k-points): 27 s on 4 vCPUs (AMD EPYC).", "Together these used 5.8 vCPU-minutes."]}}